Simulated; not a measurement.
{"formula": "TlBr", "space_group": "Pm-3m", "property": "sound speeds, the Debye temperature, and rough estimates of the thermal conductivity", "method": {"name": "Christoffel's equation for sound, starting from the crystal as relaxed in MS2", "program": "VASP 6.6.1", "run_in": "MS2", "by_quantity": ["Debye temperature, longitudinal speed of sound, transverse speed of sound: MS2, from the elastic constants"], "in_general": "The elastic constants, from strained cells in the ground state's own method, give the speeds and the Debye temperature. Cahill's model gives the conductivity of a glass, and Slack's formula a rough one for the crystal, with no scattering calculated and the anharmonicity guessed from Poisson's ratio. In our test on 51 measured crystals, with r²SCAN's elastic constants, Slack's was typically off by a factor of 2.6, either way. The ground state's own program gives the stresses. Our own scripts fit the elastic constants to them, and apply the published formulas."}, "structure": {"cell": {"a": 3.962}, "sites": [["Tl", "1a", 0, 0, 0], ["Br", "1b", 0.5, 0.5, 0.5]], "relaxed_in": "MS2", "starting_structure": "a measured one from the Crystallography Open Database"}, "values": {"longitudinal_sound_speed_of_a_polycrystal_in_km/s": 2.27, "shear_sound_speed_of_a_polycrystal_in_km/s": 1.18, "Debye_mean_of_the_sound_speeds_in_km/s": 1.32, "highest_sound_speed_in_any_direction_in_km/s": 2.35, "lowest_sound_speed_in_any_direction_in_km/s": 1.11, "acoustic_impedance_of_a_polycrystal_in_MRayl": 17.2, "Debye_temperature_from_the_elastic_constants_in_K": 125, "least_lattice_thermal_conductivity_at_300_K_by_Cahill's_model_in_W/(m_K)": 0.26, "lattice_thermal_conductivity_at_300_K_by_Slack's_formula_in_W/(m_K)": 1.6}, "notes_on_the_results": {"notes": ["Sound, from the elastic constants by VASP's MS2: in a polycrystal 2.27 km/s lengthwise and 1.18 in shear, from a bulk modulus of 24.9 GPa, a shear modulus of 10.5 GPa and a density of 7.59 g/cm³. Its acoustic impedance is 17.2 MRayl.", "The three waves' speeds in km/s are 2.35, 1.11 and 1.11 along a. Over all directions they range from 1.11 to 2.35.", "Debye temperature: 125 K, from a mean speed of 1.32 km/s, which is over the single crystal's directions and weights the slowest waves most.", "Cahill's model gives 0.26 W/(m K) at 300 K for the conductivity that its lattice would have as a glass, which is roughly the least that it could have.", "Slack's formula gives 1.6 W/(m K) at 300 K, for 2 atoms in the primitive cell and a Grüneisen parameter of 1.87, which is only guessed from Poisson's ratio, 0.31. No scattering of phonons was calculated."]}, "run_times": {"this_calculation": ["The learned potential PET-OMat, finite-difference Hessian to precondition DFT's relaxation, 2 runs (2 atoms): 1 s each on 4 vCPUs (AMD EPYC).", "VASP, MS2 relaxation in a fixed cell for the elastic constants, 2 runs (2 atoms, 250 k-points, 1 step): 22 s each on 4 vCPUs (Intel Xeon).", "Together these used 3.1 vCPU-minutes."]}}